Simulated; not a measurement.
{"formula": "C8H10O4", "space_group": "P-1", "property": "effective masses", "method": {"name": "r²SCAN+rVV10 without spin–orbit coupling or phonons, as the bare bands' conductivity masses, averaged over each edge's carriers at 300 K", "program": "The DFT code and BoltzTraP2 26.3.1"}, "notes": ["A carrier's mass is the harmonic mean over directions.", "The distance to the next band is the least at one k-point, among the states within 0.1 eV of the edge.", "A density-of-states mass gives the effective density of states at 300 K, and can lie under the conductivity mass where a band isn't parabolic.", "Values are capped at 50 mₑ. A heavier mass is only rough, and the interpolation's noise can make it far too light.", "Coordinates of k are in the reciprocal axes of the conventional cell.", "The remaining notes are on the crystal's structure and ground state.", "In a crystal of molecules, the gap in r²SCAN+rVV10 was typically 35 to 45% narrower than by G₀W₀ in our tests."], "structure": {"cell": {"a": 6.175, "b": 6.718, "c": 10.671, "alpha": 74.08, "beta": 72.75, "gamma": 64.38}, "sites": [["C", "2i", 0.0226, 0.2632, 0.1468], ["C", "2i", 0.0349, 0.0747, 0.2638], ["C", "2i", 0.1031, 0.852, 0.2203], ["C", "2i", 0.1269, 0.2582, 0.4055], ["C", "2i", 0.2143, 0.053, 0.3442], ["C", "2i", 0.3733, 0.7421, 0.1701], ["C", "2i", 0.4612, 0.1974, 0.8111], ["C", "2i", 0.4796, 0.9812, 0.2662], ["H", "2i", 0.0041, 0.8817, 0.1433], ["H", "2i", 0.0391, 0.7395, 0.3039], ["H", "2i", 0.1177, 0.5874, 1.0078], ["H", "2i", 0.1521, 0.875, 0.6758], ["H", "2i", 0.2071, 0.9184, 0.4297], ["H", "2i", 0.2209, 0.4274, 0.4798], ["H", "2i", 0.2684, 0.283, 0.8518], ["H", "2i", 0.398, 0.0825, 0.6637], ["H", "2i", 0.4331, 0.6055, 0.1163], ["H", "2i", 0.5149, 0.125, 0.1996], ["O", "2i", 0.0935, 0.6266, 0.564], ["O", "2i", 0.1136, 0.7189, 0.9326], ["O", "2i", 0.1262, 0.3921, 0.13], ["O", "2i", 0.2999, 0.2962, 0.4306]], "relaxed_in": "r²SCAN+rVV10", "starting_structure": "a measured one from the Crystallography Open Database"}, "values": {"electron_mass_mₑ": 4.0, "electron_masses_by_direction_mₑ": {"at 7° from b": 1.9, "at 20° from the normal to the bc plane": 5.9, "at 9° from the normal to the ab plane": 17}, "electron_density_of_states_mass_mₑ": 4.3, "effective_density_of_conduction_states_at_300_K_per_cm3": 2.3e+20, "conduction_bottom_at": "zone-boundary point k = (0.5, 0, 0.5)", "distance_to_the_next_conduction_band_eV": 0.17, "hole_mass_mₑ": 31, "hole_masses_by_direction_mₑ": {"at 4° from a": 14, "at 24° from [01−1]": "over 50", "at 6° from [1−1−1]": "over 50"}, "hole_density_of_states_mass_mₑ": 17, "effective_density_of_valence_states_at_300_K_per_cm3": 1.8e+21, "valence_top_at": "zone-boundary point k = (0.5, 0.5, 0)", "distance_to_the_next_valence_band_eV": 0.1}, "ground_state": {"method": "r²SCAN+rVV10", "program": "dft", "energy_above_hull_meV_per_atom": 158, "magnetic_order": "none"}, "notes_on_the_results": {"notes": ["The valence band comes within 0.02 eV of its top at the zone-boundary point k = (0.5, 0, 0.5) too.", "Holes, whose edge lies at the zone-boundary point k = (0.5, 0.5, 0): 14.2 mₑ at 4° from a, 56 at 24° from [01−1] and 110 at 6° from [1−1−1], with a harmonic mean of 30.9. Their band comes within 0.02 eV of that edge at the zone-boundary point k = (0.5, 0, 0.5), where the gap counts as direct. Their density-of-states mass, with all bands and valleys, is 17.5 mₑ. At the edge's own wavevector, the next band lies 0.14 eV lower. Among the states within 0.1 eV of the edge, that vertical distance falls to about 0.10 eV.", "The remaining notes are on the crystal's structure and ground state.", "Its volume ends 7% smaller than in the measured structure from which it began. The calculation leaves out thermal and zero-point expansion."], "on_the_method": {"known_error": "We have no test on crystals of molecules or on bands as narrow as its electrons' and holes', whose masses depend strongly on the functional, and whose real carriers often hop as small polarons."}}, "run_times": {"this_property": ["r²SCAN+rVV10 single point with band energies, 4 runs (44 atoms, 32 k-points): from 19 s (bands at 82 k-points) to 48 s (bands at 320 k-points) on 16 vCPUs (Intel Xeon), summing to 2.0 min.", "BoltzTraP2, band interpolation and Boltzmann transport (44 atoms, 5 bands, 336 irreducible k-points): 4 s on 4 vCPUs (AMD EPYC).", "Together these used 32 vCPU-minutes."]}}